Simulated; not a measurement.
{"formula": "CsSbF4", "space_group": "Pbam", "property": "point defect", "of": {"defect": "interstitial Cs"}, "method": {"name": "r²SCAN supercell at one k-point, searched from several starting structures in PBEsol, corrected for its size, and set against HSE06's band edges", "program": "VASP 6.6.1, with our DFT code for the band edges and the permittivity, and pydefect 0.10.1 for the correction"}, "notes": ["Charges from +1 to −1 were calculated, in a supercell of 96 atoms whose images lie 11.5 Å apart. There, at one mean-value k-point, away from Γ, VASP relaxed seven defect structures with PBEsol, and then, with r²SCAN, the best at each charge that the defect held. A relaxation stops, often at its first step in the second functional, once it is predicted to gain under 4 meV more in the first or 8 meV in the second, and that gain is counted. One that runs out of steps may have up to 50 meV left. The size correction (after Kumagai and Oba) uses a static permittivity of 7.0 to 15.1 by axis.", "The band edges are HSE06's, by our DFT code, 5.8 eV apart. Aligned by the mean electrostatic potential, HSE06's valence-band top lies 0.54 eV below r²SCAN's, and its conduction-band bottom 0.23 eV above r²SCAN's, whose gap is 5.07 eV with the supercell's settings. These values leave out spin–orbit coupling, which narrows the ground state's gap by 0.06 eV. Unless it is said below, a deep level stays put while those edges move, so its depth changes by that edge's shift.", "Only its likeliest places were calculated, so a lower one may have been missed. Only the nearest neighbours are listed, so longer bonds may be left out.", "The remaining notes are on the crystal's structure and ground state.", "The gap of a halide in r²SCAN is typically 25 to 35% too narrow, by our tests."], "caution": "Some of these results are doubtful; see the notes after them.", "values": {"stable_charges": null, "transition_levels": null, "formation_energy_with_fermi_level_at_valence_band_top_eV": null, "formation_energy_with_fermi_level_in_mid_gap_eV": null}, "structure": {"cell": {"a": 9.619, "b": 15.702, "c": 6.342}, "sites": [["Cs", "4g", 0.0914, 0.1155, 0], ["Cs", "4h", 0.1384, 0.7624, 0.5], ["Sb", "4g", 0.0292, 0.3712, 0], ["Sb", "4h", 0.2129, 0.499, 0.5], ["F", "4g", 0.112, 0.7182, 0], ["F", "4h", 0.1627, 0.0966, 0.5], ["F", "8i", 0.1106, 0.2949, 0.2236], ["F", "8i", 0.1237, 0.5857, 0.2442], ["F", "8i", 0.1596, 0.9524, 0.2796]], "relaxed_in": "r²SCAN", "starting_structure": "a measured one from the Crystallography Open Database"}, "ground_state": {"method": "r²SCAN", "program": "our DFT code", "energy_above_hull_meV_per_atom": 0, "magnetic_order": "none"}, "notes_on_the_results": {"notes": ["The defect's levels aren't settled, since at a charge of −1 a run didn't finish or didn't settle.", "The study goes on without counting those runs of the defect, so none of the numbers below is settled. As the Fermi level rises through the gap, the defect's charge goes from +1 to 0, then −1. (+1/0) lies 3.55 eV above the valence-band top and 2.29 eV below the conduction-band bottom: its electron traps itself on a single Sb (one with 5 F neighbours). That comes from the closed shell's own orbital, counted from the band edge, which avoids the self-interaction that spreads such a carrier. This level moves with that edge, so HSE06's shift is no part of its depth. (0/−1) isn't settled: it comes out 5.23 eV above the valence-band top and 0.61 eV below the conduction-band bottom, but would move towards the trapped electron's level by as much as that one is too deep. The crossing (+1/−1) doesn't depend on that, and lies 4.39 eV above the valence-band top. A missing state could only deepen the donor level.", "At a charge of +1, it has 6 F at 2.66 to 3.23 Å, and one Cs atom has moved 0.9 Å away from it. At a charge of −1, it has 5 F at 2.67 to 3.17 Å, and 3 F atoms have moved 1.3 to 1.5 Å off their sites. At a charge of 0 the defect has the trapped electron. 62% of its orbital is on one Sb, with 21% in all on two F nearby. The Sb's 5 bonds to F, of 1.93 to 2.12 Å, lengthen by between 0.03 and 0.51 Å. The Sb moves 0.82 Å relative to those neighbours. Another bond of 2.29 Å, between one F and one Sb, shortens by 0.23 Å.", "Formation energy, not settled: 2.39 eV with the Fermi level in mid-gap (−0.53 eV at the valence-band top and 2.41 eV at the conduction-band bottom), under the conditions of growth that favour the defect most, with a chemical potential, counted from the element at 0 K, of −2.81 eV for Cs, in equilibrium with elemental Sb and solid Cs₂SbF₅ from the Materials Project. Under the conditions that favour it least, it costs 0.57 eV more. Where the energy is below zero, the defect would form until it had moved the Fermi level.", "At a charge of 0 the defect can capture a hole from the valence-band top, which frees 3.55 eV. Its luminescence isn't settled, since its levels aren't, so these numbers are only for information. The atoms then move, by 22.2 amu^½ Å in mass-weighted distance, and give 2.21 eV to phonons, so the emission peaks at 1.35 eV. Of that relaxation, 0.40 eV is the correction for the cell's size, mostly for the ions' polarisation beyond it. The motion and its forces are only those within the cell. By the forces that set off that motion, the phonons' mean energy is 34 meV, and so the Huang–Rhys factor is 65. That makes the band 0.64 eV wide at half its height in the cold, and 0.85 eV at 300 K. The two states' parabolas cross 0.20 eV up, which is the classical barrier to capture without light. Any error in HSE06's gap passes into these energies.", "At a charge of −1 at least one starting structure didn't settle, or rearranged the whole cell, and is left out. At a charge of −1 the defect has more electrons than its kind usually holds. The extra electrons may be trapped on the host's atoms beside it, and no run shows whether they would be lower if trapped far away."], "on_the_method": {"known_error": "This sort of defect wasn't checked systematically, but donors' levels deeper than 0.1 eV were 0.4 eV from measured ones on average, and anion vacancies' 0.6 eV; formation energies were 0.5 eV off for Schottky and Frenkel pairs, nearly all in halides, and a like calculation of neutral oxygen vacancies was 0.8 eV off."}}, "run_times": {"this_property": ["Our DFT code, r²SCAN single point (48 atoms, 12 k-points): 34 s on 4 vCPUs (Intel Xeon).", "Our DFT code, HSE06 single point with band energies (48 atoms, 6 k-points, bands at 3 k-points): 5.5 min on 32 vCPUs (Intel Xeon).", "Our DFT code, r²SCAN single point with band energies (48 atoms, 30 k-points, bands at 4 k-points): 24 s on 16 vCPUs (Intel Xeon).", "Our DFT code, r²SCAN DFPT Γ-point phonons, permittivity and Born charges with their ground state (48 atoms, 12 k-points, further k-points of its own for the field's response): 5.9 min on 16 vCPUs (Intel Xeon).", "pydefect, finite-size charge corrections, 14 runs: 2 to 5 s each on 4 vCPUs, summing to 37 s.", "Its runs, timed or not, include those on the perfect crystal, and any on an element, but not those behind its hull of competing phases."]}}